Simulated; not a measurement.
{"material": "amorphous SiO₂/largely crystalline HfO₂ with an oxide layer of 50% Sc and 50% Zr", "family": "dipole layers between amorphous silica and largely crystalline hafnia", "design": {"dopant": "Sc", "codopant": "Zr", "share": 50}, "added_cations_1e14_per_cm2": {"Sc": 3.63, "Zr": 3.63}, "method": "Learned potentials made this structure. NEP89 quenched the two films, and PET-MAD relaxed them, and then, with every mass set to 25 u, melted the middle of the stack at 5000 K, held it at 3200 K for 4.5 ps, cooled it to 1400 K in 9 ps and then to 100 K, and relaxed it. r²SCAN at 500 eV (PAW, Γ point, dipole correction) then relaxed it for up to 12 steps, towards 0.12 eV/Å. Atoms tagged 0 stayed where the potentials put them, and those tagged 2 moved as one body. The undoped stacks' and crystalline oxides' values were calculated beforehand in the DFT code, with the same PAW files. A threshold shift is the vacuum step of a blank, which is the same stack with a layer of HfO₂, less this stack's.", "check_against_measurements": "This method missed its check: for six elements, differences between mean shifts were 0.32 V off, where 0.25 was allowed and predicting no change gives 0.44. That supports a large change's direction, and not its size. The other quantities are unchecked. Measured with Sc alone, in other stacks: −0.05 V for a whole film of its oxide, with fixed charge taken out (Adachi et al., ECS Transactions 11(4), 157, 2007). No measured shift was compared for Zr.", "limits": "There is no silicon channel, gate metal or fixed charge, and the layer was put at the interface by hand. The potentials have no explicit long-range electrostatics. PET-MAD's energies favour large dipoles more than r²SCAN's do, so it probably exaggerates differences between layers. The slab's free faces can set its gap. The melt's height is fixed by an assumed volume for each oxide, which the added thickness mostly repeats.", "note": "This is one small glass. Its step scatters from glass to glass by 0.6 to 1.2 V, depending on the layer, so only the mean of many is a prediction. A state's shares are as the DFT code divides it among the atoms, and another division would give other shares.", "zero_of_the_shifts": "The blank only adds HfO₂ to HfO₂, which should shift nothing, yet its vacuum step lies 0.26 ± 0.05 V from that of the stack with no layer, for an unknown cause. So the zero of these shifts is unsure by about that much, and those from the blank were mostly more negative than the measured ones. This layer's mean shift is negative from the blank and positive from the stack with no layer, so the calculation doesn't show which way it moves a threshold.", "threshold_shift_of_all_cells_V": {"mean": -0.01, "standard_error": 0.059, "cells": 127, "mean_from_the_stack_with_no_layer": 0.251}, "r2SCAN": {"vacuum_step_hafnia_less_silica_eV": -2.544, "slab_gap_eV": 3.544, "highest_filled_state_shares": {"O": 0.93, "Si": 0.02, "Hf": 0.01, "Zr": 0.02, "Sc": 0.02}, "lowest_empty_state_shares": {"O": 0.39, "Si": 0.0, "Hf": 0.6, "Zr": 0.0, "Sc": 0.0}, "threshold_shift_V": 0.638, "largest_force_left_eV_per_angstrom": 0.559, "dopants": {"Sc": {"effective_coordination_number": 4.57, "oxygen_bond_angstrom": 2.054, "share_of_its_oxygens_on_Si": 0.71, "share_of_its_oxygens_on_Hf": 0.24}, "Zr": {"effective_coordination_number": 5.12, "oxygen_bond_angstrom": 2.07, "share_of_its_oxygens_on_Si": 0.42, "share_of_its_oxygens_on_Hf": 0.47}}, "Si_O_Si_bridges": 40, "oxygens_on_one_Si": 16, "O_O_bonds": 0}, "structure_from_the_learned_potentials": {"cell_angstrom": [10.5, 10.5, 29.0], "elements": "O O O O O Si O Si O O O O Si O Si O Si O Si O O O O Si O Si Si Si O Si O O O Si O Si Si O Si Si O O Si O O Si O Si O O O O O O O Si Si O O O O Si O O O O O O Si O O Si O Hf O O O O Hf Hf O O Hf O O Hf O O Hf O Hf O O O O O Hf O Hf O O O O O O O Hf O O O Hf Hf Hf O O Hf O Hf Hf O O O Hf Hf Hf O O O O O O Hf Hf Hf O O Hf O O O O O O Hf Zr O O Zr O Zr Sc O O O O Zr O O Sc Sc O O O O O Sc", "tags": "0001011101010110011000000001011011100000001011011100110001011111101111011222212112112211212122221211222212212112211212122211112221121112111112121111111111111111111111", "positions_angstrom": [[1.98, 3.914, 7.961], [7.871, 2.614, 8.079], [5.545, 5.747, 6.583], [5.038, 7.841, 10.431], [4.013, 0.08, 6.003], [0.953, 0.534, 11.898], [1.764, 5.261, 12.442], [9.502, 6.677, 14.467], [9.98, 6.447, 5.201], [7.104, 7.802, 11.995], [4.756, 4.007, 8.351], [4.236, 0.557, 10.48], [0.583, 4.335, 8.691], [6.58, 9.845, 10.145], [1.872, 5.818, 10.906], [0.914, 9.46, 8.941], [7.845, 2.907, 6.464], [9.421, 7.217, 12.961], [0.367, 8.507, 10.316], [8.814, 4.104, 5.943], [8.344, 1.584, 5.629], [6.611, 7.559, 8.26], [1.002, 4.284, 5.547], [5.262, 9.753, 6.619], [1.362, 9.98, 6.427], [8.335, 0.04, 6.151], [10.143, 5.045, 6.042], [5.485, 8.024, 12.028], [5.351, 8.254, 5.996], [5.518, 2.406, 15.068], [2.249, 0.381, 12.818], [2.798, 0.661, 8.255], [9.398, 7.7, 10.424], [5.608, 0.19, 11.231], [1.539, 1.078, 10.492], [9.176, 7.733, 5.84], [5.084, 4.227, 6.781], [10.095, 8.07, 7.136], [2.203, 3.553, 6.373], [0.196, 9.522, 7.492], [6.27, 3.27, 6.213], [4.989, 9.603, 8.206], [2.96, 1.264, 9.769], [9.394, 0.018, 7.406], [4.649, 7.229, 13.167], [4.207, 4.108, 9.88], [2.123, 1.965, 6.068], [1.526, 4.838, 13.995], [6.71, 3.095, 14.178], [2.006, 7.103, 16.376], [6.756, 10.362, 6.49], [8.835, 9.25, 5.222], [3.292, 5.427, 10.236], [6.552, 1.325, 11.864], [10.26, 2.956, 8.863], [2.582, 0.539, 6.655], [6.294, 7.138, 6.713], [1.534, 7.406, 10.684], [7.734, 7.048, 6.032], [0.229, 9.592, 11.514], [8.354, 2.815, 10.744], [8.481, 6.973, 11.65], [8.052, 5.434, 11.556], [2.95, 5.248, 14.745], [10.187, 1.338, 12.525], [10.331, 5.324, 7.644], [3.241, 2.828, 9.993], [0.715, 5.026, 10.11], [8.886, 2.265, 9.303], [1.357, 3.34, 14.628], [3.7, 4.014, 5.965], [5.83, 8.661, 9.25], [8.166, 5.879, 14.968], [1.933, 7.47, 22.271], [5.431, 0.787, 23.799], [0.183, 1.1, 21.972], [5.43, 3.594, 23.737], [1.885, 7.682, 20.079], [8.934, 2.22, 22.266], [5.475, 1.443, 17.99], [1.951, 2.481, 20.076], [1.931, 0.787, 23.794], [1.859, 6.353, 18.272], [2.925, 9.047, 15.147], [5.435, 8.847, 23.745], [5.434, 7.471, 22.275], [4.023, 2.223, 14.512], [1.889, 4.985, 19.924], [3.684, 10.135, 23.37], [1.963, 10.257, 20.079], [0.185, 10.137, 23.368], [5.368, 5.109, 19.513], [3.683, 1.101, 21.978], [8.934, 6.034, 23.796], [5.428, 6.033, 23.798], [7.187, 8.879, 21.793], [3.619, 3.921, 19.596], [0.183, 6.353, 21.976], [2.128, 1.139, 18.494], [5.514, 8.091, 20.049], [1.932, 6.033, 23.792], [3.683, 6.354, 21.976], [1.929, 3.594, 23.731], [7.182, 6.355, 21.983], [5.476, 2.539, 20.058], [3.676, 3.623, 21.781], [0.18, 4.883, 23.361], [3.71, 7.452, 18.393], [0.183, 8.874, 21.79], [0.102, 7.693, 18.116], [0.168, 3.788, 19.636], [3.679, 4.884, 23.362], [5.432, 2.219, 22.269], [8.88, 2.52, 20.106], [7.349, 5.248, 17.805], [7.184, 10.137, 23.374], [8.87, 5.017, 19.928], [1.932, 2.219, 22.263], [7.388, 9.025, 19.726], [1.936, 8.845, 23.74], [8.932, 3.595, 23.735], [0.178, 3.625, 21.778], [8.999, 6.402, 18.492], [5.582, 6.659, 18.148], [0.337, 9.073, 19.638], [9.158, 10.207, 19.631], [7.181, 3.628, 21.784], [7.183, 1.104, 21.985], [8.935, 8.846, 23.748], [3.134, 4.862, 17.716], [5.8, 1.112, 16.041], [7.181, 4.884, 23.367], [7.117, 3.887, 19.646], [3.579, 8.95, 19.714], [8.999, 7.702, 20.145], [8.938, 0.788, 23.796], [8.736, 1.25, 18.383], [9.783, 7.917, 15.463], [0.096, 5.142, 18.067], [9.133, 3.318, 15.9], [0.271, 5.675, 14.547], [3.692, 8.877, 21.789], [1.042, 9.987, 17.827], [8.934, 7.473, 22.276], [0.108, 1.88, 15.817], [9.073, 0.725, 9.722], [0.174, 2.216, 18.19], [3.743, 7.166, 14.997], [2.112, 1.733, 16.462], [0.91, 8.838, 16.118], [2.767, 0.498, 14.602], [7.227, 2.641, 18.027], [3.723, 2.496, 18.143], [0.771, 0.096, 15.052], [5.247, 9.605, 12.4], [7.505, 4.274, 15.873], [5.349, 3.621, 16.211], [6.84, 0.162, 18.75], [8.548, 0.8, 11.533], [3.17, 3.551, 16.064], [5.211, 6.763, 16.224], [7.326, 7.746, 18.182], [9.179, 0.69, 16.604], [5.42, 4.063, 10.918], [4.017, 10.494, 18.488], [7.024, 3.74, 11.864]]}, "structure_after_r2SCAN": {"cell_angstrom": [10.5, 10.5, 29.0], "elements": "O O O O O Si O Si O O O O Si O Si O Si O Si O O O O Si O Si Si Si O Si O O O Si O Si Si O Si Si O O Si O O Si O Si O O O O O O O Si Si O O O O Si O O O O O O Si O O Si O Hf O O O O Hf Hf O O Hf O O Hf O O Hf O Hf O O O O O Hf O Hf O O O O O O O Hf O O O Hf Hf Hf O O Hf O Hf Hf O O O Hf Hf Hf O O O O O O Hf Hf Hf O O Hf O O O O O O Hf Zr O O Zr O Zr Sc O O O O Zr O O Sc Sc O O O O O Sc", "tags": "0001011101010110011000000001011011100000001011011100110001011111101111011222212112112211212122221211222212212112211212122211112221121112111112121111111111111111111111", "positions_angstrom": [[1.98, 3.914, 7.961], [7.871, 2.614, 8.079], [5.545, 5.747, 6.583], [5.256, 7.818, 10.461], [4.013, 0.08, 6.003], [1.223, 0.612, 11.855], [2.239, 5.306, 12.194], [10.0, 6.614, 14.289], [9.98, 6.447, 5.201], [7.398, 8.217, 12.073], [4.756, 4.007, 8.351], [4.287, 0.655, 10.391], [0.583, 4.335, 8.691], [6.589, 9.897, 10.065], [2.02, 5.902, 10.709], [0.914, 9.46, 8.941], [7.845, 2.907, 6.464], [9.755, 7.311, 12.855], [0.53, 8.62, 10.328], [8.814, 4.104, 5.943], [8.344, 1.584, 5.629], [6.611, 7.559, 8.26], [1.002, 4.284, 5.547], [5.262, 9.753, 6.619], [1.362, 9.98, 6.427], [8.335, 0.04, 6.151], [10.143, 5.045, 6.042], [5.758, 8.143, 11.993], [5.351, 8.254, 5.996], [6.22, 2.28, 14.579], [2.624, 0.836, 12.598], [2.798, 0.661, 8.255], [9.526, 7.958, 10.396], [5.643, 0.24, 11.133], [1.508, 1.201, 10.385], [9.176, 7.733, 5.84], [5.084, 4.227, 6.781], [10.095, 8.07, 7.136], [2.203, 3.553, 6.373], [0.196, 9.522, 7.492], [6.27, 3.27, 6.213], [4.989, 9.603, 8.206], [2.984, 1.366, 9.723], [9.394, 0.018, 7.406], [5.122, 7.135, 13.055], [4.23, 4.194, 9.845], [2.123, 1.965, 6.068], [2.097, 4.867, 13.726], [7.363, 3.084, 13.702], [2.597, 6.98, 15.97], [6.756, 10.362, 6.49], [8.835, 9.25, 5.222], [3.367, 5.578, 9.896], [6.595, 1.302, 11.86], [10.26, 2.956, 8.863], [2.582, 0.539, 6.655], [6.294, 7.138, 6.713], [1.656, 7.471, 10.598], [7.734, 7.048, 6.032], [0.623, 9.624, 11.601], [8.39, 3.07, 10.744], [8.677, 7.284, 11.638], [8.075, 5.824, 11.414], [3.558, 5.173, 14.433], [10.516, 1.363, 12.763], [10.331, 5.324, 7.644], [3.258, 2.922, 10.039], [0.774, 5.068, 10.093], [8.867, 2.343, 9.33], [1.954, 3.339, 14.236], [3.7, 4.014, 5.965], [5.874, 8.68, 9.214], [8.718, 5.697, 14.66], [2.776, 7.572, 21.782], [6.274, 0.889, 23.31], [1.026, 1.202, 21.484], [6.272, 3.696, 23.248], [2.758, 7.753, 19.627], [9.777, 2.322, 21.777], [6.267, 1.488, 17.437], [2.837, 2.536, 19.613], [2.774, 0.889, 23.305], [2.678, 6.356, 17.899], [3.717, 8.95, 14.972], [6.277, 8.949, 23.256], [6.277, 7.573, 21.787], [4.697, 2.135, 14.112], [2.728, 5.032, 19.502], [4.527, 10.237, 22.882], [2.801, 10.342, 19.613], [1.027, 10.239, 22.88], [6.174, 5.149, 19.079], [4.525, 1.203, 21.49], [9.776, 6.136, 23.307], [6.271, 6.135, 23.31], [8.03, 8.981, 21.305], [4.433, 3.914, 19.08], [1.025, 6.455, 21.488], [2.867, 1.17, 17.967], [6.331, 8.177, 19.563], [2.774, 6.135, 23.303], [4.525, 6.456, 21.487], [2.772, 3.696, 23.243], [8.025, 6.457, 21.495], [6.282, 2.587, 19.502], [4.519, 3.725, 21.293], [1.023, 4.985, 22.872], [4.522, 7.528, 17.828], [1.025, 8.976, 21.302], [0.954, 7.704, 17.783], [0.986, 3.835, 19.18], [4.522, 4.986, 22.874], [6.274, 2.321, 21.781], [9.648, 2.591, 19.625], [8.165, 5.256, 17.416], [8.027, 10.239, 22.886], [9.698, 5.104, 19.471], [2.774, 2.321, 21.774], [8.217, 9.125, 19.214], [2.779, 8.947, 23.251], [9.774, 3.697, 23.246], [1.02, 3.727, 21.289], [9.823, 6.472, 18.005], [6.424, 6.687, 17.747], [1.173, 9.146, 19.203], [9.995, 10.277, 19.089], [8.024, 3.73, 21.295], [8.026, 1.206, 21.496], [9.777, 8.948, 23.259], [3.934, 4.868, 17.264], [6.629, 0.99, 15.491], [8.024, 4.986, 22.879], [7.969, 3.934, 19.161], [4.41, 9.027, 19.188], [9.805, 7.79, 19.677], [9.78, 0.89, 23.307], [9.615, 1.308, 17.815], [10.279, 7.69, 15.474], [0.914, 5.163, 17.623], [9.789, 3.034, 15.36], [0.82, 5.68, 14.253], [4.534, 8.979, 21.3], [1.935, 9.914, 17.393], [9.777, 7.575, 21.787], [0.748, 1.656, 14.802], [9.03, 0.868, 9.968], [1.014, 2.219, 17.904], [4.42, 7.044, 14.919], [2.739, 1.564, 15.862], [1.539, 8.729, 15.784], [3.564, 0.279, 14.195], [8.075, 2.701, 17.485], [4.432, 2.482, 17.571], [1.495, -0.271, 14.516], [5.217, 9.672, 12.34], [8.202, 4.063, 15.585], [6.099, 3.402, 15.828], [7.682, 0.25, 18.209], [8.576, 1.28, 11.758], [3.789, 3.41, 15.588], [6.08, 6.542, 15.86], [8.151, 7.8, 17.722], [10.135, 0.554, 16.137], [5.413, 4.229, 10.924], [4.868, 10.542, 17.971], [7.102, 4.195, 11.763]]}, "run_times": ["melt and quench of 2 cells with the learned potential PET-MAD, 64 runs (166 atoms): 2,042 to 5,586 s each on 4 vCPUs (AMD EPYC, Intel Xeon).", "r²SCAN relaxation, 128 runs (166 atoms): 121 to 901 s each on 16 vCPUs (AMD EPYC, Intel Xeon).", "HSE06 single point, 4 runs (166 atoms): 577 to 1,641 s each on 16 vCPUs (AMD EPYC, Intel Xeon)."]}